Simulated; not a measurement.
{"formula": "GaS2", "space_group": "P-1", "property": "relaxed structure and formation energy", "method": {"name": "r²SCAN+rVV10", "program": "dft", "known_error": "On layered crystals in our tests, it missed measured formation enthalpies by 0.08 eV per atom and volumes by 1.9% on average. Its competing phases and elements may have used any of our builds. Put on one zero, their energies agreed within 0.13 meV per atom in nine of ten, but about one magnetic run in fifty ended in another state."}, "notes": ["The hull is built from a list of measured and predicted phases of these elements, in the same method. Most of those were relaxed by a learned potential and then loosely by DFT, which in a few left the potential's cell as it was.", "A label such as S1 counts that element's sites, in the structure's order.", "The formation energy is relative to α-Ga and orthorhombic S₈.", "Our list of phases has no other structure of this formula, so none was compared.", "The gap in r²SCAN+rVV10 is typically 20 to 30% too narrow, by our tests."], "values": {"formation_energy_eV_per_atom": -0.562, "energy_above_hull_meV_per_atom": 118, "cohesive_energy_eV_per_atom": 3.62, "band_gap_eV": 1.4, "gap_is_direct": false, "least_direct_gap_eV": 1.43, "density_g_per_cm3": 3.34, "volume_Å3_per_atom": 22.21, "magnetic_order": "none", "dimensions_of_bonding": 2, "is_polar": false, "nearest_neighbours_Å": {"S–S": 2.11, "Ga–S": 2.2}, "neighbours": {"Ga": "4 S at 2.20 to 2.35 Å [GaS₄ tetrahedron, angles 96 to 120°; 1 more S at 3.15 Å]", "S1": "1 S at 2.11 Å and 1 Ga at 2.20 Å (S–S–Ga 94°)", "S2": "3 Ga (1 at 2.33, 1 at 2.34 and 1 at 2.35 Å)"}, "shortest_distances_of_other_pairs_Å": {"Ga–Ga": 3.11}, "lowest_mixture_of_other_formulas": [{"formula": "Ga2S3", "space_group": "Cc", "share_of_atoms": 0.833, "formation_energy_eV_per_atom": -0.816, "structure_is_from": "the Materials Project"}, {"formula": "S", "share_of_atoms": 0.167}], "energy_above_that_mixture_meV_per_atom": 118}, "structure": {"cell": {"a": 3.68, "b": 5.008, "c": 7.489, "alpha": 101.25, "beta": 96.86, "gamma": 96.01}, "sites": [["Ga", "2i", 0.21, 0.4938, 0.3301], ["S", "2i", 0.1502, 0.6793, 0.0863], ["S", "2i", 0.3166, 0.775, 0.6267]], "relaxed_in": "r²SCAN+rVV10", "before_relaxation": {"source": "a calculated one from the Alexandria database", "space_group": "P-1", "cell": {"a": 3.716, "b": 5.937, "c": 7.568, "alpha": 102.9, "beta": 96.25, "gamma": 99.43}, "sites": [["Ga", "2i", 0.2046, 0.4858, 0.3303], ["S", "2i", 0.1554, 0.6518, 0.0949], ["S", "2i", 0.3464, 0.7448, 0.6277]]}}, "notes_on_the_results": {"notes": ["DFT reaches this structure both by itself and after a learned potential has taken the relaxation's first steps. No distortion of lower symmetry was looked for, except any that an order of spins or orbitals brings, so the crystal may be unstable against one.", "Through its 4 S, Ga shares edges with 2 Ga, and corners with 2 Ga (Ga–S–Ga 104°).", "The strongest bonds, judged by their lengths, form layers, and the shortest contact between those is S–S at 3.39 Å.", "No moments survive from a start with parallel spins.", "The band gap is indirect, from a point near k = (0.1, 0.29, 0.02) to the zone-boundary point k = (0, 0.5, 0). The least direct gap lies at the zone-boundary point k = (0, 0.5, 0). Here k is in the reciprocal axes of the conventional cell."]}, "run_times": {"relaxation_and_ground_state": ["The learned potential PET-MAD, first guess at the structure, which DFT may not use (6 atoms): 13 s on 4 vCPUs (Intel Xeon).", "r²SCAN+rVV10 single point, 2 runs (6 atoms, 72 k-points, spin-polarised): 10 s each on 4 vCPUs (AMD EPYC).", "r²SCAN+rVV10 relaxation, 2 runs (6 atoms): 8 s (72 k-points, 11 steps) and 13 s (280 k-points, 6 steps) on 16 vCPUs (AMD EPYC).", "r²SCAN+rVV10 relaxation, 2 runs (6 atoms, 48 k-points): 8 s (4 steps) and 12 s (9 steps) on 4 vCPUs (AMD EPYC).", "r²SCAN+rVV10 single point with band energies (6 atoms, 72 k-points, bands at 236 k-points): 8 s on 16 vCPUs (AMD EPYC).", "r²SCAN+rVV10 single point with band energies, 2 runs (6 atoms, 72 k-points): 6 s (bands at 22 k-points) and 6 s (bands at 15 k-points) on 4 vCPUs (AMD EPYC).", "Together these used 12 vCPU-minutes."]}}